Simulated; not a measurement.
{"formula": "La2Ga3Ge2", "space_group": "C2/m", "property": "optical response and colour of a metal", "method": {"name": "r²SCAN", "program": "dft", "known_error": "In our tests on 21 metals, its reflectance near 633 nm missed the measured one by 4 percentage points in the median, but by 19 to 28 in copper, TiN and AuAl₂, and in an earlier test by 38 in VN."}, "notes": ["The spectrum is that of independent particles, without local fields or spin–orbit coupling. The free electrons' damping isn't calculated, but taken as 0.1 eV. The transitions between bands are smeared by 0.1 eV, and their lifetimes, which would smooth peaks and dips, are left out.", "A reflectance is a flat surface's at normal incidence, and the colour is that of its mirror reflection in daylight. They and ε are means over polarisations. The film is free-standing and has that mean ε, and the sunlight is AM1.5G. The sphere is far smaller than the wavelength, and a value for a range is a mean over photon energy.", "r²SCAN misplaces the f levels of La, so the transitions from or to them are unreliable.", "The lowest plasmon is taken as the first energy at which ε₁ rises through zero with an ε₂ under 2, or under 5 if that zero is sharp. The strongest peak of energy loss can lie far higher. Over 8 eV ε₁ often grazes zero, so the plasmon can be many eV wide, and another zero could have counted. Its energy hasn't been tested against measurement."], "structure": {"cell": {"a": 11.651, "b": 4.181, "c": 6.624, "beta": 94.77}, "sites": [["La", "4i", 0.3506, 0, 0.2674], ["Ga", "2a", 0, 0, 0], ["Ga", "4i", 0.072, 0, 0.3746], ["Ge", "4i", 0.3529, 0, 0.7831]], "relaxed_in": "r²SCAN", "starting_structure": "a calculated one from the Alexandria database"}, "values": {"unscreened_plasma_energy_of_free_electrons_eV": 3.58, "least_unscreened_plasma_energy_over_polarisations_eV": 2.92, "polarisation_of_plasmon_and_onset": "in the direction in which the crystal conducts best", "lowest_plasmon_eV": 13.7, "interband_onset_eV": null, "reflectance_percent": {"450 nm": 53, "550 nm": 53, "633 nm": 52, "650 nm": 52}, "permittivity_at_633_nm": {"ε1": 7.7, "ε2": 23}, "interband_ε2": {"0.5 eV": 37, "0.75 eV": 28, "1 eV": 25, "1.25 eV": 26, "1.5 eV": 22, "2 eV": 23, "3 eV": 20, "5 eV": 9.5}, "colour_CIELAB": {"L*": 78, "a*": -1, "b*": 0, "C*": 1}, "sunlight_absorbed_by_an_opaque_piece_percent": 46, "daylight_through_a_10_nm_film_percent": 19, "width_of_hyperbolic_range_eV": 0.0, "absorption_of_a_small_sphere_in_water_um2_per_um3": {"400 to 700 nm": 11, "700 to 1350 nm": 4.7}, "mean_interband_ε2_from_800_to_2500_nm": 27}, "ground_state": {"method": "r²SCAN", "program": "dft", "energy_above_hull_meV_per_atom": 58, "magnetic_order": "none"}, "notes_on_the_results": {"notes": ["The free electrons' plasma energy is 3.58 eV (4.0 along b, 3.7 at 33° from c and 2.9 at 28° from a). The plasmon is given for light polarised in the direction in which the crystal conducts best. That polarisation's ε₁ first rises through zero at 0.86 eV, but with an ε₂ of 30 that is too damped to count as a plasmon. The lowest zero that is sharp, or has little loss, is the plasmon at 13.70 eV.", "For light polarised in the direction in which the crystal conducts best, the ε₂ of the transitions between bands is already over 1 at 0.3 eV, the lowest energy that is looked at, so no onset is given. A clear window, in which it stays under 1 just above the plasmon, is looked for only where the plasmon lies under 5 eV.", "At 633 nm, depending on the polarisation, the reflectance runs from 48 to 56%, a contrast of 7 points by the unrounded values.", "The absorption of a small sphere of it in water has no strong, clear peak between 0.5 and 5 eV, but rises to 56 μm² per μm³ by 5 eV. The sphere's plasmon needs ε₁ near −3.5 and a small ε₂.", "From 2.30 eV to 3.30 eV, ε₁ is negative for one polarisation and positive for another, and that is the widest of several such stretches. But to count as hyperbolic it has to be larger in size than ε₂ in both, and no such range is 0.05 eV wide. Within that stretch it comes nearest at 2.60 eV, where ε is −4.0 + 18i at 30° from c and 5.5 + 18i at 26° from a."]}, "run_times": {"this_property": ["r²SCAN single point with independent-particle optics (7 atoms, 384 k-points, 116 bands, k·p interpolation between the k-points): 3.0 min on 4 vCPUs (AMD EPYC)."]}}